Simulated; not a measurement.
{"molecule": "Hf(SH)2", "what": "How bis(sulfanyl)hafnium ionises, takes up an electron and breaks into ions, in the gas", "formula": "H2HfS2", "ligands": {"SH": "sulfanyl"}, "about": "Each species is calculated as one molecule in vacuum, in its lowest form found. Molecules are chosen to fill series, and some have never been made.", "series": ["The ions of M(SH)2, in the gas", "The ions of HfX2, in the gas", "The ions of Hf(SH)ₙ, in the gas", "Ions by the loss of SH from M(SH)2, in the gas", "Ions by the loss of X from HfX2, in the gas", "Ions by the loss of SH from Hf(SH)ₙ, in the gas"], "method": {"program": "PySCF 2.15.1, with density fitting. Our own code converges most of its orbitals, by direct minimisation, moves the atoms, and does some of its sums in a faster order.", "structures": "Relaxed in ωB97X-D3(BJ) and def2-TZVP (def2-SVP on C and H past 12 atoms), with core potentials beyond Kr, and with diffuse s and p functions for an anion. Differences of its forces gave the harmonic vibrations. Hirshfeld's charges and spins rest on spherical, spin-restricted Hartree–Fock atoms in their ground configurations, with fractional fillings.", "search": "A neutral's shapes, conformers and spins were searched with the learned potential OrbMol-v2, and then with DFT. Each ion was relaxed in its likely spins, first in def2-SVP, from the neutral's structure, from forms that the potential proposed and, with up to 8 atoms, from stretched and bent ones. It's the lowest form that any start reached, even if its bonds changed. Other isomers weren't searched for, and may lie lower.", "energies": "Differences of single points on those structures, with all electrons and scalar relativity (X2C), in x2c-TZVPPall with diffuse s, p and d functions (on H, x2c-TZVPall with a diffuse s). Each electronic state is the lowest found in ωB97X-D3(BJ), and the other methods start from it. Open shells are unrestricted, and so is a singlet where that was found to lower it. The main method is ωB97M-V, whose VV10 term is added after convergence, and B2GP-PLYP is a double hybrid. Each species has the spin that is lowest in ωB97M-V, unless all three other functionals put another lower. PBE0, and r²SCAN more so, tend to spread a hole or an extra electron too widely, which makes such ions too stable. An anion counts only if it holds its electron, in ωB97M-V and at its own structure, since the energy of one that doesn't depends on the basis.", "CCSD(T)": "On BHandHLYP's determinant of the same state, in x2c-QZVPPall with diffuse s to f functions (on H, x2c-TZVPPall with diffuse s and p). The empty orbitals are cut to the natural ones with fillings over about 10⁻⁴, and MP2 adds the rest. The valence is correlated, with the outer core of groups 1 to 12 and the filled d shell of groups 13 and 14. It isn't extrapolated to a complete basis.", "shared_terms": "Every method's value includes the same spin–orbit shift, from two-component X2C with Boettger's screening, in a split-valence basis, with 30% exact and 70% non-collinear Slater exchange, whose spin part is scaled where a transition metal's spin would otherwise change. In tests that scaling itself lowered a state by up to 0.14 eV (2% of an ionisation energy), and which states had it isn't recorded. The shift can also miss much of a degenerate level's lowering, which matters most in small radicals of heavy metals. Adiabatic values and thresholds are for 0 K, with the same unscaled zero-point energies. Vertical ones have none. An affinity is positive where the anion lies below the neutral.", "neutrals_whose_search_was_refined_in_PBE0-D3(BJ)_in_dft": ["SH"]}, "checks_against_measurements": ["On 24 measured vertical ionisation energies of transition metals' compounds (d⁰ and d¹⁰ halides and oxides, metallocenes and two carbonyls), ωB97M-V is off by a mean of 0.22 eV (2.3%), which passes the limit of 5% that was set beforehand, as do its trends. It had no case like this one, so this counts as unchecked.", "On 23 measured adiabatic ionisation energies of transition metals' compounds (small oxides, carbonyls, Cp compounds and three monofluorides), ωB97M-V is off by a mean of 0.22 eV (2.9%), which passes the limit of 5% that was set beforehand, as do its trends. It had no case like this one, so this counts as unchecked.", "On 36 measured adiabatic electron affinities of transition metals' compounds (mostly oxides and carbonyls, with only two halides), ωB97M-V is off by a mean of 0.20 eV (9.8%), which passes the limit of 12% that was set beforehand, as do its trends. It had no case like this one, so this counts as unchecked.", "On 14 measured vertical detachment energies (two thirds of them of metal halides' closed-shell anions), ωB97M-V is off by a mean of 0.13 eV (2.7%), but that is too few to judge. It gave no value for 1 more. Its mean signed error is -2.0%, and its largest is 0.22 eV. Its differences between related molecules are 17% off, and 5 of the 5 that are clearly not zero have the right sign. The other methods' mean errors are PBE0-D3(BJ) 11.1% on 14, r²SCAN-D4 15.0% on 14, B2GP-PLYP-D3(BJ) 5.4% on 14, CCSD(T) 1.2% on 14.", "On 16 measured thresholds of dissociative ionisation (of halomethanes, three hydrides and three carbonyls), ωB97M-V is off by a mean of 0.25 eV (2.1%), which passes the limit of 3% that was set beforehand, as do its trends. It had no case like this one, so this counts as unchecked.", "Vertical affinities and the other thresholds have no check of their own."], "check_of_the_search": "120 of these molecules, of up to 25 atoms, were drawn at random and calculated again from other starts, with twice the search. Of 63 main-group ones, 59 kept their ionisation energies and adiabatic affinity within 0.05 eV (about 0.5% of an ionisation energy), and in 1 a value changed by over 0.2 eV or only one search found the ion. Of 57 with a transition metal, 54 kept their ionisation energies and adiabatic affinity within 0.05 eV (about 0.5% of an ionisation energy), and in none a value changed by over 0.2 eV or only one search found the ion.", "check_in_a_second_code": "Psi4 1.11 repeated ωB97M-V's single points for 56 small molecules drawn at random, from its own first guess and with no search for the electronic state. Of 99 adiabatic ionisation energies and affinities, 88 agree within 0.02 eV (about 0.2% of an ionisation energy, or 1% of an affinity), and 9 differ by over 0.1 eV. In 8 of those Psi4's total energies are the higher, as they would be if it stopped in a higher state. The median difference is 0.3 meV. ", "doubts": ["Some of these results are doubtful; see the notes after them."], "ionisation": {"vertical_ionisation_energy": {"eV": {"ωB97M-V": 7.64, "PBE0-D3(BJ)": 7.46, "r²SCAN-D4": 7.49, "B2GP-PLYP-D3(BJ)": 7.49, "CCSD(T)": 7.66}, "agreement": "They agree on its sign, and span 0.20 eV (3% of ωB97M-V's).", "of_which_eV": {"spin–orbit": 0.06}}, "adiabatic_ionisation_energy": {"eV": {"ωB97M-V": 7.22, "PBE0-D3(BJ)": 6.95, "r²SCAN-D4": 6.87, "B2GP-PLYP-D3(BJ)": 7.05, "CCSD(T)": 7.27}, "agreement": "They agree on its sign, and span 0.40 eV (6% of ωB97M-V's).", "of_which_eV": {"zero-point": 0.02, "spin–orbit": 0.03}}, "the_ion's_relaxation_from_the_neutral's_structure_in_ωB97M-V_eV": -0.4, "the_orbital_that_is_emptied_in_ωB97M-V": {"percent_on": {"Hf 6s": 50, "Hf 5d": 41, "beyond the free atoms' filled and partly filled shells": 5}, "rms_radius_Å": 1.8, "without_that_electron_it_is_a": "doublet"}}, "attachment": {"vertical_electron_affinity": {"eV": {"ωB97M-V": 1.02, "PBE0-D3(BJ)": 1.13, "r²SCAN-D4": 1.15, "B2GP-PLYP-D3(BJ)": 1.08, "CCSD(T)": 1.04}, "agreement": "They agree on its sign, and span 0.13 eV (13% of ωB97M-V's).", "of_which_eV": {"spin–orbit": 0.02}}, "adiabatic_electron_affinity": {"eV": {"ωB97M-V": 1.13, "PBE0-D3(BJ)": 1.2, "r²SCAN-D4": 1.22, "B2GP-PLYP-D3(BJ)": 1.18, "CCSD(T)": 1.16}, "agreement": "They agree on its sign, and span 0.09 eV (8% of ωB97M-V's).", "of_which_eV": {"zero-point": 0.02, "spin–orbit": 0.02}}, "anion's_vertical_detachment_energy": {"eV": {"ωB97M-V": 1.2, "PBE0-D3(BJ)": 1.3, "r²SCAN-D4": 1.31, "B2GP-PLYP-D3(BJ)": 1.26, "CCSD(T)": 1.21}, "agreement": "They agree on its sign, and span 0.11 eV (9% of ωB97M-V's).", "of_which_eV": {"spin–orbit": 0.02}}, "the_ion's_relaxation_from_the_neutral's_structure_in_ωB97M-V_eV": -0.1, "the_extra_electron's_orbital_in_the_relaxed_anion_in_ωB97M-V": {"percent_on": {"Hf 5d": 92, "beyond the free atoms' filled and partly filled shells": 5}, "rms_radius_Å": 1.6, "without_that_electron_it_is_a": "singlet"}}, "breaking": {"a_threshold_is": "The least energy that an electron has to bring, for two parts at rest in their lowest forms. An ion can appear later than that, since no barrier or rate of breaking is calculated, and attachment happens only at the molecule's resonances, which aren't calculated either. A negative threshold means that the step gives out energy. To break a bond into neutrals or an ion pair, an electron usually has to excite the molecule first, which can take several eV more than the energy given. Only the breaks that are listed were calculated, and another, such as one within a ligand or the loss of H2 or HX, may need less.", "breaks": [{"parts": [{"species": "Hf(SH)", "name": "(sulfanyl)hafnium", "spins": {"Hf(SH)": "doublet", "Hf(SH)⁺": "singlet", "Hf(SH)⁻": "singlet"}, "in_ωB97M-V_eV": {"adiabatic ionisation energy": 6.68, "adiabatic electron affinity, to Hf(SH)⁻ (rearranged)": 2.66}, "notes": ["Hf(SH)⁻ has 1 stretched or broken S–H bond (3.62 Å) and 1 new Hf–H contact at a bonding distance (1.92 Å).", "In the search's def2-SVP, the lowest form with the neutral's bonds is a triplet 2.1 eV higher, which may not be a minimum."]}, {"species": "SH", "name": "sulfanyl radical", "spins": {"SH": "doublet", "SH⁺": "triplet", "SH⁻": "singlet"}, "in_ωB97M-V_eV": {"adiabatic ionisation energy": 10.39, "adiabatic electron affinity": 2.27}}], "thresholds": [{"bond dissociation energy at 0 K": "Hf(SH)2 → Hf(SH) + SH", "eV": {"ωB97M-V": 4.08, "PBE0-D3(BJ)": 4.09, "r²SCAN-D4": 4.14, "B2GP-PLYP-D3(BJ)": 4.17, "CCSD(T)": 4.11}, "agreement": "They agree on its sign, and span 0.09 eV (2% of ωB97M-V's).", "of_which_eV": {"zero-point": -0.07, "spin–orbit": -0.16}}, {"dissociative ionisation": "e⁻ + Hf(SH)2 → Hf(SH)⁺ + SH + 2 e⁻", "eV": {"ωB97M-V": 10.76, "PBE0-D3(BJ)": 10.72, "r²SCAN-D4": 10.71, "B2GP-PLYP-D3(BJ)": 10.82, "CCSD(T)": 10.86}, "agreement": "They agree on its sign, and span 0.15 eV (1% of ωB97M-V's).", "of_which_eV": {"zero-point": -0.07, "spin–orbit": -0.07}, "dissociation_energy_of_Hf(SH)2⁺_into_these_in_ωB97M-V_eV": 3.53}, {"dissociative ionisation": "e⁻ + Hf(SH)2 → Hf(SH) + SH⁺ + 2 e⁻", "eV": {"ωB97M-V": 14.47, "PBE0-D3(BJ)": 14.45, "r²SCAN-D4": 14.51, "B2GP-PLYP-D3(BJ)": 14.46, "CCSD(T)": 14.45}, "agreement": "They agree on its sign, and span 0.06 eV (0% of ωB97M-V's).", "of_which_eV": {"zero-point": -0.08, "spin–orbit": -0.13}, "dissociation_energy_of_Hf(SH)2⁺_into_these_in_ωB97M-V_eV": 7.24}, {"dissociative attachment": "e⁻ + Hf(SH)2 → Hf(SH)⁻ (rearranged) + SH", "eV": {"ωB97M-V": 1.42, "PBE0-D3(BJ)": 1.38, "r²SCAN-D4": 1.25, "B2GP-PLYP-D3(BJ)": 1.34, "CCSD(T)": 1.17}, "agreement": "They agree on its sign, and span 0.25 eV (18% of ωB97M-V's).", "of_which_eV": {"zero-point": -0.14, "spin–orbit": -0.03}, "dissociation_energy_of_Hf(SH)2⁻_into_these_in_ωB97M-V_eV": 2.55}, {"dissociative attachment": "e⁻ + Hf(SH)2 → Hf(SH) + SH⁻", "eV": {"ωB97M-V": 1.81, "PBE0-D3(BJ)": 1.9, "r²SCAN-D4": 1.93, "B2GP-PLYP-D3(BJ)": 1.99, "CCSD(T)": 1.86}, "agreement": "They agree on its sign, and span 0.18 eV (10% of ωB97M-V's).", "of_which_eV": {"zero-point": -0.07, "spin–orbit": -0.13}, "dissociation_energy_of_Hf(SH)2⁻_into_these_in_ωB97M-V_eV": 2.95}, {"ion pair": "e⁻ + Hf(SH)2 → Hf(SH)⁺ + SH⁻ + e⁻", "eV": {"ωB97M-V": 8.49, "PBE0-D3(BJ)": 8.53, "r²SCAN-D4": 8.5, "B2GP-PLYP-D3(BJ)": 8.64, "CCSD(T)": 8.61}, "agreement": "They agree on its sign, and span 0.15 eV (2% of ωB97M-V's).", "of_which_eV": {"zero-point": -0.07, "spin–orbit": -0.04}}]}], "notes": ["In ωB97M-V the lowest dissociative ionisation here is e⁻ + Hf(SH)2 → Hf(SH)⁺ + SH + 2 e⁻, at 10.76 eV. It's the lowest in the other methods too.", "In ωB97M-V the lowest dissociative attachment here is e⁻ + Hf(SH)2 → Hf(SH)⁻ (rearranged) + SH, at 1.42 eV. It's the lowest in the other methods too.", "Of the thresholds given, the lowest whose ion keeps its own bonds is e⁻ + Hf(SH)2 → Hf(SH) + SH⁻, at 1.81 eV."]}, "structures": [{"species": "Hf(SH)2", "spin": "singlet", "⟨S²⟩_in_ωB97M-V": 0.01, "spins_relaxed": ["singlet", "triplet"], "electronic_energies_of_other_low_spins_over_this_one_eV": {"triplet": {"ωB97M-V": 0.57, "PBE0-D3(BJ)": 0.28, "r²SCAN-D4": 0.17, "B2GP-PLYP-D3(BJ)": 0.45}}, "starts_relaxed": {"by the learned potential": 66, "by DFT": 12}, "in_ωB97X-D3(BJ)": {"parts": [{"part": "Hf", "count": 1, "Hirshfeld_charge_e": 0.35}, {"part": "SH", "count": 2, "distances_Å": {"Hf–S": 2.378}, "Hirshfeld_charge_e": -0.18}], "angles_degrees": {"S–Hf–S": [149]}, "zero_point_energy_eV": 0.449, "harmonic_wavenumbers_cm⁻¹": "70 98 164 330 333 549 604 2547 2548", "atoms_Å": "Hf 0.000 0.000 0.000; S 2.363 0.006 -0.266; H 2.176 -1.231 0.278; S -2.070 1.145 -0.240; H -2.495 -0.033 0.304"}}, {"species": "Hf(SH)2⁺", "spin": "doublet", "⟨S²⟩_in_ωB97M-V": 0.75, "starts_relaxed": {"by the learned potential": 22, "by DFT": 6}, "in_ωB97X-D3(BJ)": {"parts": [{"part": "Hf", "count": 1, "Hirshfeld_charge_e": 0.91, "Hirshfeld_spin": 0.95}, {"part": "SH", "count": 1, "distances_Å": {"Hf–S": 2.329}, "Hirshfeld_charge_e": 0.03, "Hirshfeld_spin": 0.01}, {"part": "SH", "count": 1, "distances_Å": {"Hf–S": 2.313}, "Hirshfeld_charge_e": 0.06, "Hirshfeld_spin": 0.04}], "angles_degrees": {"S–Hf–S": [103]}, "zero_point_energy_eV": 0.466, "harmonic_wavenumbers_cm⁻¹": "95 143 213 340 399 507 551 2602 2660", "atoms_Å": "Hf 0.000 0.000 0.000; S 1.703 0.012 -1.589; H 2.344 -0.954 -0.892; S -1.589 1.418 -0.902; H -2.004 0.282 -1.525"}}, {"species": "Hf(SH)2⁻", "spin": "doublet", "⟨S²⟩_in_ωB97M-V": 0.76, "spins_relaxed": ["doublet", "quartet"], "starts_relaxed": {"by the learned potential": 44, "by DFT": 7}, "in_ωB97X-D3(BJ)": {"parts": [{"part": "Hf", "count": 1, "Hirshfeld_charge_e": -0.23, "Hirshfeld_spin": 0.95}, {"part": "SH", "count": 2, "distances_Å": {"Hf–S": 2.443}, "Hirshfeld_charge_e": -0.39, "Hirshfeld_spin": 0.02}], "angles_degrees": {"S–Hf–S": [164]}, "zero_point_energy_eV": 0.428, "harmonic_wavenumbers_cm⁻¹": "59 66 251 268 286 519 611 2419 2434", "atoms_Å": "Hf 0.000 0.000 0.000; S 2.420 -0.292 -0.156; H 1.929 -1.438 0.423; S -2.268 0.903 -0.140; H -2.394 -0.336 0.439"}}], "notes_on_the_results": {"doubts": ["In the reference determinant of B2GP-PLYP-D3(BJ), Hf(SH) is a mixture of spins (⟨S²⟩ is 0.94, against 0.75 for a pure doublet), which makes B2GP-PLYP-D3(BJ) less sure.", "In ωB97M-V, Hf(SH)⁺ is a mixture of spins (⟨S²⟩ is 0.34, against 0.00 for a pure singlet), and no energy is corrected for that."]}, "run_times": ["search over shapes, conformers and spins, with the learned potential OrbMol-v2, 2 runs (3 to 5 atoms): 11 to 28 s each on 4 vCPUs (AMD EPYC).", "ωB97X-D3(BJ) relaxations of a neutral species, with its vibrations, and its single points in four functionals and with spin–orbit coupling, and its ions at that structure, its Hartree–Fock orbitals and its dipole in small fields, in PySCF, 3 runs (2 to 5 atoms): 40 to 964 s each on 4 vCPUs (AMD EPYC).", "CCSD(T) in a quadruple-zeta basis, in PySCF, 3 runs (5 atoms): 146 to 637 s each on 8 vCPUs (AMD EPYC, Intel Xeon).", "search over the ions' shapes, conformers and spins, with the learned potential OrbMol-v2, 2 runs (3 to 5 atoms): 19 to 39 s each on 4 vCPUs (AMD EPYC).", "ωB97X-D3(BJ) relaxations of a cation, with its vibrations, and its single points in four functionals and with spin–orbit coupling, in PySCF, 3 runs (2 to 5 atoms): 25 to 434 s each on 4 vCPUs (AMD EPYC).", "ωB97X-D3(BJ) relaxations of an anion, with its vibrations, and its single points in four functionals and with spin–orbit coupling, in PySCF, 3 runs (2 to 5 atoms): 28 to 693 s each on 4 vCPUs (AMD EPYC).", "CCSD(T) in a quadruple-zeta basis, in PySCF, 6 runs (2 to 3 atoms): 8 to 314 s each on 4 vCPUs (AMD EPYC, Intel Xeon).", "a repeat of two charges' ωB97M-V single points, for the orbital between them, in PySCF, 3 runs (5 atoms): 33 to 67 s each on 4 vCPUs (AMD EPYC)."]}